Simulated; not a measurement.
{"formula": "Na2Li(NH2)3", "space_group": "P4_2/m", "property": "point defect", "of": {"defect": "Li vacancy"}, "method": {"name": "DD-RSH-CAM supercell at one k-point, with the atoms held where r²SCAN left them after a search in PBEsol, and corrected for its size", "program": "VASP 6.6.1, with our DFT code for the band gap and the permittivities, and pydefect 0.10.1 for the correction"}, "notes": ["Charges from +1 to −1 were calculated, in a supercell of 96 atoms whose images lie 8.8 Å apart. There, at one mean-value k-point, away from Γ, VASP relaxed six defect structures with PBEsol, and then, with r²SCAN, the best at each charge that the defect held. A relaxation stops, often at its first step in the second functional, once it is predicted to gain under 4 meV more in the first or 8 meV in the second, and that gain is counted. One that runs out of steps may have up to 50 meV left. The size correction (after Kumagai and Oba) uses a static permittivity of 14.7 to 16.1 by axis.", "Only the nearest neighbours are listed, so longer bonds may be left out.", "The remaining notes are on the crystal's structure and ground state.", "The gap in r²SCAN is typically 20 to 30% too narrow, by our tests."], "caution": "Some of these results are doubtful; see the notes after them.", "structure": {"cell": {"a": 6.2, "c": 10.866}, "sites": [["Na", "2a", 0, 0, 0], ["Na", "2f", 0.5, 0.5, 0.25], ["Na", "4i", 0, 0.5, 0.1425], ["Li", "4j", 0.3578, 0.3473, 0], ["N", "4j", 0.2742, 0.6607, 0], ["N", "8k", 0.2015, 0.7236, 0.3389], ["H", "8k", 0.0557, 0.6554, 0.3586], ["H", "8k", 0.1652, 0.1627, 0.2266], ["H", "8k", 0.2432, 0.3082, 0.4263]], "relaxed_in": "r²SCAN", "starting_structure": "a calculated one from the Materials Project"}, "values": {"host_band_gap_eV": 6.19, "stable_charges": [0, -1], "further_charges_may_be_stable": true, "transition_levels": [{"charges": "0/-1", "above_valence_band_eV": 2.25, "below_conduction_band_eV": 3.95}]}, "ground_state": {"method": "r²SCAN", "program": "our DFT code", "energy_above_hull_meV_per_atom": 0, "magnetic_order": "none"}, "notes_on_the_results": {"notes": ["VASP then ran DD-RSH-CAM on three of the defect's structures and on the perfect cell, with the atoms held. Those are the states that were stable in r²SCAN or might become so, and the hybrid hasn't tested any other charge. The valence-band top is the perfect cell's highest level, moved by r²SCAN's step from its k-point to the true top, and the gap of 6.2 eV is DD-RSH-CAM's by our DFT code. DD-RSH-CAM's share of exact exchange falls from 100% at short range to 38% at long range, which is the inverse of the crystal's electronic permittivity, and is half way between at 0.4 Å.", "As the Fermi level rises through the gap, the defect's charge goes from 0 to −1. (0/−1) lies 2.25 eV above the valence-band top and 3.95 eV below the conduction-band bottom. No positive state was found to be stable in the gap (but no starting structure put a second hole into the first one's distortion).", "Counting from the valence-band top, the study from r²SCAN's energies, in HSE06's gap of 4.0 eV, has (0/−1) at 1.64 eV. That puts (0/−1) 2.35 eV below HSE06's conduction-band bottom. That study's energy at a charge of 0 isn't plain r²SCAN's, whose self-interaction tends to spread a carrier. The trapped hole's energy is taken from its orbital, as calculated in the same structure without that carrier.", "At a charge of −1, its 4 nearest N (at first 2.01 to 2.28 Å away) move about 0.2 Å outwards, and its 4 nearest H (at first 2.31 to 2.37 Å away) move about 0.2 Å inwards. At a charge of 0, with one unpaired electron and 88% of the atoms' spin on one N, one H atom nearby moves 1.1 Å towards the site, and then has 1 N at 1.03 Å.", "At a charge of 0, DD-RSH-CAM leaves a force of 0.9 eV/Å, net of any in the perfect cell, on an atom, so that state might gain up to some tenths of an eV by relaxing. With self-interaction taken out, the study in r²SCAN traps a hole 1.64 eV from the valence-band top, at a charge of 0. Methods can differ by half an eV or more on such a carrier, even on one structure."], "on_the_method": {"known_error": "This sort of defect wasn't checked systematically, but donors' levels deeper than 0.1 eV were 0.4 eV from measured ones on average, and anion vacancies' 0.2 eV."}}, "run_times": {"this_property": ["Our DFT code, r²SCAN DFPT permittivity and Born charges with their ground state (48 atoms, 36 k-points, further k-points of its own for the field's response): 22 s on 16 vCPUs (Intel Xeon).", "Our DFT code, RPA@r²SCAN dielectric matrix at one q-point with its ground state (48 atoms, 2 k-points, 1,742 empty bands, 150 eV screening cutoff): 1.9 min on 16 vCPUs (Intel Xeon).", "Our DFT code, DD-RSH-CAM single point (48 atoms, 18 k-points): 97 s on 16 vCPUs (Intel Xeon).", "Our DFT code, DD-RSH-CAM's screened stand-in single point with band energies (48 atoms, 18 k-points, bands at 1 k-point): 1.8 min on 16 vCPUs (Intel Xeon).", "Our DFT code, r²SCAN single point (48 atoms, 36 k-points): 14 s on 4 vCPUs (Intel Xeon).", "Our DFT code, HSE06 single point with band energies (48 atoms, 18 k-points, bands at 1 k-point): 89 s on 16 vCPUs (Intel Xeon).", "Our DFT code, r²SCAN single point with band energies (48 atoms, 75 k-points, bands at 4 k-points): 7 s on 16 vCPUs (Intel Xeon).", "Our DFT code, r²SCAN DFPT Γ-point phonons, permittivity and Born charges with their ground state (48 atoms, 36 k-points, further k-points of its own for the field's response): 76 s on 16 vCPUs (AMD EPYC).", "pydefect, finite-size charge corrections, 14 runs: 2 to 7 s each on 4 vCPUs, summing to 44 s.", "Its runs, timed or not, include those on the perfect crystal, and the semilocal search for the defect's structures."]}}